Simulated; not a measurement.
{"formula": "Lu4Rh7Ge6", "space_group": "Im-3m", "property": "electric field gradients and quadrupole couplings", "method": {"name": "r²SCAN", "program": "dft", "known_error": "In our tests on 74 crystals, 83 quadrupole couplings of various elements lay typically 10% from the measured ones, and within 25% four times in five, though small ones can be far off."}, "notes": ["The gradients are for atoms at rest. Vzz is the tensor's principal value of largest size. A coupling is the size of eQVzz/h, for the isotope's tabulated quadrupole moment Q (Stone, IAEA, INDC(NDS)-0833, 2021). A site's number counts its element's sites in the structure's order.", "Spin–orbit coupling is left out, which can move the gradients at and beside Lu. In our tests it moved some heavy elements' by next to nothing, and Bi's in Bi₂Se₃ by over half."], "caution": "Some of these results are doubtful; see the notes after them.", "structure": {"cell": {"a": 8.258}, "sites": [["Lu", "8c", 0.25, 0.25, 0.25], ["Rh", "2a", 0, 0, 0], ["Rh", "12d", 0.25, 0, 0.5], ["Ge", "12e", 0.319, 0, 0]], "relaxed_in": "r²SCAN", "starting_structure": "a measured one from the Crystallography Open Database"}, "values": {"sites": {"Lu": {"Vzz_1e21_V_per_m2": 30.1, "asymmetry": 0.0, "isotope": "175Lu", "quadrupole_coupling_size_MHz": 2544, "highest_NQR_line_MHz": 545}, "Rh1": {"Vzz_1e21_V_per_m2": 0.0}, "Rh2": {"Vzz_1e21_V_per_m2": 1.73, "asymmetry": 0.0}, "Ge": {"Vzz_1e21_V_per_m2": 2.16, "asymmetry": 0.0, "Vzz_axis": "along ⟨100⟩ (towards a neighbouring Rh)", "isotope": "73Ge", "quadrupole_coupling_size_MHz": 10.2, "highest_NQR_line_MHz": 1.71}}}, "ground_state": {"method": "r²SCAN", "program": "dft", "energy_above_hull_meV_per_atom": 0, "magnetic_order": "none"}, "notes_on_the_results": {"notes": ["Among the atoms of Ge, Vzz lies along 3 different directions.", "By Löwdin's projections, Ge's p orbital along the axis of Vzz holds 0.94 electrons, and the two across it 1.01 each on average. These counts move charge from anions to cations, so they compare only between sites with like neighbours, and to about 0.03 electron. In our tests an imbalance of under 0.2 electron followed the gradient poorly.", "At Lu and Rh2, a coarser mesh of k-points may change the gradient by up to a quarter, or by 0.04 × 10²¹ V/m² where it is small."]}, "run_times": {"this_property": ["r²SCAN single point with electric field gradients (17 atoms, 9×9×9 k-mesh): 16 s on 16 vCPUs (AMD EPYC).", "r²SCAN single point with electric field gradients (17 atoms, 7×7×7 k-mesh): 31 s on 4 vCPUs (AMD EPYC).", "r²SCAN single point (17 atoms, 7×7×7 k-mesh): 44 s on 4 vCPUs (AMD EPYC).", "Together these used 9.3 vCPU-minutes."]}}